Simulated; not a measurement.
{"formula": "AgTi2(PO4)3", "space_group": "R-3c", "property": "Seebeck coefficient against doping and temperature", "of": {"carriers": "electrons"}, "method": {"name": "Boltzmann equation at a constant relaxation time, on HSE06's bands with spin–orbit coupling, as our own script fitted them to its levels and r²SCAN's", "program": "The DFT code and BoltzTraP2 26.3.1", "known_error": "In our only tests with gaps over 1 eV in r²SCAN, on three oxides and TiCoSb, whose gaps reach 2.2 eV, it fell short of all 14 measured coefficients, typically by a third."}, "notes": ["BoltzTraP2 interpolated the bands from 41 k-points that symmetry leaves distinct, and misses further points near the edges by about 3 meV.", "Each mass is that of one parabolic band with as many electrons and the same conductivity or Seebeck coefficient.", "The values without an axis are for grains of all orientations side by side.", "While one sign of carrier conducts, the coefficient depends on how the relaxation time changes with energy, and not on its length. The second set of values has scattering in proportion to the density of states, which in doped crystals missed measurements by more, nearly always falling short, and sometimes had the wrong sign.", "Doping only moves the Fermi level in the static crystal's bands, which is crude at 10²¹ per cm³. Phonon drag and polarons are left out, and whether the crystal can be so doped or so heated isn't calculated.", "The remaining notes are on the crystal's structure and ground state.", "r²SCAN puts Cu's and Ag's filled d levels too high, so such a compound's gap is typically 0.8 to 1.5 eV too narrow, and can close."], "caution": "Some of these results are doubtful; see the notes after them.", "structure": {"cell": {"a": 8.536, "c": 22.074}, "sites": [["Ag", "6b", 0, 0, 0], ["Ti", "12c", 0, 0, 0.1455], ["P", "18e", 0.2859, 0, 0.25], ["O", "36f", 0.0269, 0.1981, 0.1935], ["O", "36f", 0.0285, 0.1935, 0.9098]], "relaxed_in": "r²SCAN", "starting_structure": "a calculated one from the Materials Cloud three-dimensional crystals database, as copied in the data set Massive Atomic Diversity"}, "values": {"net_doping_per_cm3": [1e+18, 1e+19, 1e+20, 1e+21], "seebeck_coefficient_microvolt_per_K": {"300 K": [-723, -525, -327, -133], "600 K": [-822, -623, -426, -234], "900 K": [-871, -672, -474, -279]}, "seebeck_coefficient_with_scattering_by_density_of_states_microvolt_per_K": {"300 K": [-692, -494, -295, -96], "600 K": [-794, -596, -398, -209], "900 K": [-859, -661, -463, -271]}, "seebeck_coefficient_by_axis_microvolt_per_K": {"a": {"300 K": [-724, -526, -328, -135], "600 K": [-824, -626, -428, -237], "900 K": [-875, -676, -478, -283]}, "c": {"300 K": [-722, -524, -326, -130], "600 K": [-818, -620, -422, -230], "900 K": [-866, -668, -469, -274]}}, "conductivity_over_relaxation_time_1e18_per_ohm_m_s": {"300 K": [0.0027, 0.027, 0.26, 2.0], "600 K": [0.0013, 0.013, 0.13, 1.2], "900 K": [0.00099, 0.0099, 0.098, 0.93]}, "conductivity_over_relaxation_time_by_axis_1e18_per_ohm_m_s": {"a": {"300 K": [0.0022, 0.022, 0.21, 1.6], "600 K": [0.0011, 0.011, 0.11, 0.97], "900 K": [0.00082, 0.0082, 0.082, 0.78]}, "c": {"300 K": [0.0037, 0.037, 0.36, 2.7], "600 K": [0.0018, 0.018, 0.18, 1.6], "900 K": [0.0013, 0.013, 0.13, 1.2]}}, "fermi_level_above_the_conduction_band_bottom_eV": {"300 K": [-0.18, -0.12, -0.06, 0.0], "600 K": [-0.42, -0.3, -0.18, -0.05], "900 K": [-0.66, -0.48, -0.31, -0.12]}, "conductivity_mass_in_electron_masses": {"300 K": [11, 11, 11, 14], "600 K": [21, 21, 22, 24], "900 K": [29, 29, 29, 30]}, "seebeck_mass_in_electron_masses": {"300 K": [5.9, 5.9, 5.8, 5.1], "600 K": [6.3, 6.3, 6.3, 6.4], "900 K": [6.2, 6.2, 6.2, 6.2]}, "highest_power_factor_over_relaxation_time_1e10_W_per_m_K2_s": {"300 K": 4.1, "600 K": 6.4, "900 K": 7.3}, "doping_at_that_power_factor_per_cm3": {"300 K": 5e+20, "600 K": 1e+21, "900 K": 1e+21}, "seebeck_coefficient_at_that_power_factor_microvolt_per_K": {"300 K": -196, "600 K": -234, "900 K": -279}, "gap_of_these_bands_eV": 3.65}, "ground_state": {"method": "r²SCAN", "program": "dft", "energy_above_hull_meV_per_atom": 0, "magnetic_order": "none"}, "notes_on_the_results": {"notes": ["The electrons are so heavy that they may hop rather than move in bands, which the calculation assumes.", "The bands are r²SCAN's, corrected by a fit to HSE06's own levels at 21 k-points. Near the edges the fit misses a point that is left out of it by about 6 meV, on average.", "The bands have a gap of 3.65 eV, against a gap of 2.25 eV in r²SCAN with spin–orbit coupling.", "Within 0.3 eV of their bottom, the conduction bands have minima at a point near k = (0.18, 0.18, 0) (one valley), at the zone-boundary point k = (0.5, 0, 0.5) (one valley, 0.08 eV higher), at Γ (one valley, 0.09 eV higher), at the zone-boundary point k = (0, 0.5, 1) (3 valleys, 0.12 eV higher) and further off at other points. Here k is in the reciprocal axes of the conventional cell. Valleys with a barrier of under 15 meV between them count as one.", "The highest power factor is sought among the dopings of 10¹⁷ to 10²¹ per cm³ that give the coefficient the carriers' own sign, and leave the Fermi level within 0.5 eV of the gap. At 600 and 900 K it is still rising at one of those limits."]}, "run_times": {"this_property": ["r²SCAN+SOC single point with band energies, 4 runs (36 atoms, 25 k-points): from 16 s (bands at 4 k-points) to 54 s (bands at 35 k-points) on 16 vCPUs (AMD EPYC), summing to 2.1 min.", "Gaussian-process model of a hybrid's correction to the bands, 3 runs: 1 s each on 4 vCPUs (AMD EPYC), summing to 3 s.", "HSE06+SOC single point with band energies, 3 runs (36 atoms, 2×2×2 k-mesh, light settings): from 2.0 min (bands at 5 k-points) to 2.3 min (bands at 6 k-points) on 32 vCPUs (AMD EPYC), summing to 6.6 min.", "BoltzTraP2, band interpolation and Boltzmann transport (36 atoms, 23 bands, 41 irreducible k-points): 6 s on 4 vCPUs (AMD EPYC).", "BoltzTraP2, band interpolation and search for valleys (36 atoms, 23 bands, 41 irreducible k-points): 3 s on 4 vCPUs (AMD EPYC).", "Together these used 4.1 vCPU-hours."]}}